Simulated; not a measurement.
{"formula": "TiSnF6", "space_group": "Fm-3m", "property": "refractive index and optical absorption", "method": {"name": "r²SCAN by independent particles, moved to HSE06's gap, without excitons, local fields, phonons or spin–orbit coupling", "program": "dft", "known_error": "In our tests on 54 crystals with direct gaps over 1.2 eV, it missed the refractive index measured below the gap by 3% on average, while Abbe numbers were about a quarter too high, and absorption near the edge was often only half the measured."}, "notes": ["The onsets share the error of HSE06's gap. We have no test on such crystals, and in our tests on other compounds of early transition metals HSE06 was usually wider than the measured gap, mostly an edge of absorption, by 0.4 to 1.0 eV.", "The remaining notes are on the crystal's structure and ground state.", "The gap of a halide in r²SCAN is typically 25 to 35% too narrow, by our tests."], "caution": "The crystal's structure or ground state is in some doubt; see the notes after the results.", "values": {"refractive_index_at_long_wavelengths": 1.61, "electronic_permittivity": 2.58, "refractive_index_at_589_nm": 1.64, "abbe_number": 25, "onset_of_direct_absorption_at_1_per_μm_eV": 4.22, "onset_above_band_gap_eV": 0.3, "onset_of_direct_absorption_at_10_per_μm_eV": 5.73, "direct_absorption_at_589_nm_per_μm": 0, "efficiency_of_an_ideal_solar_cell_0.5_μm_thick_by_direct_absorption_percent": 0.0}, "structure": {"cell": {"a": 8.523}, "sites": [["Ti", "4a", 0, 0, 0], ["Sn", "4b", 0.5, 0.5, 0.5], ["F", "24e", 0.22, 0, 0]], "relaxed_in": "r²SCAN", "starting_structure": "a calculated one, made by putting other elements into a structure from the Materials Project or the Crystallography Open Database and relaxing it with the learned potential PET-OMat"}, "ground_state": {"method": "r²SCAN", "program": "dft", "energy_above_hull_meV_per_atom": 49, "magnetic_order": "none"}, "notes_on_the_results": {"notes": ["Every transition is moved up by 1.13 eV, which makes the least direct gap 3.92 eV, as in HSE06. That is also its band gap.", "The transition across r²SCAN's least direct gap, at L, is weak: its Kane energy 2|p|²/m is 0.03 eV, as a mean over polarisations. The first transition at that point whose mean Kane energy is 1 eV or more lies 1.77 eV higher.", "Up to 11 eV, the mean ε₂, smoothed, has peaks of 5.1 at 6.3 eV, 7.8 at 7.3 eV, 1.0 at 9.3 eV and 2.8 at 10.2 eV.", "The remaining notes are on the crystal's structure and ground state.", "The crystal lies 49 meV per atom above another structure of this formula, one from our own calculations in space group P-1."]}, "run_times": {"this_property": ["HSE06 single point (8 atoms, 4×4×4 k-mesh): 8 s on 16 vCPUs (AMD EPYC).", "r²SCAN single point with independent-particle optics, 2 runs (8 atoms, 5×5×5 k-mesh): 5 s (1 k-point for the optics, 20 empty bands) and 19 s (36 empty bands) on 4 vCPUs (AMD EPYC).", "Together these used 3.7 vCPU-minutes."]}}